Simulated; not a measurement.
{"formula": "HgGeI2", "space_group": "R3m", "property": "band gap", "method": {"name": "HSE06, without phonons or spin–orbit coupling, but for the values that name the coupling", "program": "dft", "known_error": "In our tests on 150 semiconductors to which it gave 1 to 4 eV, HSE06 missed the measured gap by 0.3 eV on average, and was up to about 1 eV too narrow in ionic ones."}, "notes": ["The change that spin–orbit coupling makes to the gap is from HSE06 made self-consistent with it.", "In our tests on 16 gaps under 4 eV, HSE06 with the coupling was 0.2 eV narrower than measured on average, and it can be 1 eV narrower in an ionic crystal."], "caution": "The crystal's structure or ground state is in some doubt; see the notes after the results.", "structure": {"cell": {"a": 4.159, "c": 28.67}, "sites": [["Hg", "3a", 0, 0, 0], ["Ge", "3a", 0, 0, 0.1669], ["I", "3a", 0, 0, 0.5624], ["I", "3a", 0, 0, 0.7715]], "relaxed_in": "r²SCAN+rVV10", "starting_structure": "a calculated one from the Alexandria database"}, "values": {"band_gap_eV": 2.32, "gap_type": "direct", "valence_top_at": "Γ", "conduction_bottom_at": "Γ", "least_direct_gap_eV": 2.32, "band_gap_with_spin_orbit_eV": 2.18, "least_direct_gap_with_spin_orbit_eV": 2.18}, "ground_state": {"method": "r²SCAN+rVV10", "program": "dft", "energy_above_hull_meV_per_atom": 113, "band_gap_eV": 2.0, "band_gap_with_spin_orbit_eV": 1.87, "magnetic_order": "none"}, "notes_on_the_results": {"notes": ["The remaining notes are on the crystal's structure and ground state.", "The crystal's strongest bonds, judged by their lengths, formed layers before its relaxation, and now form a three-dimensional network."]}, "run_times": {"this_property": ["HSE06 single point with band energies (4 atoms, 100 k-points, bands at 5 k-points): 35 s on 16 vCPUs (Intel Xeon).", "HSE06 single point (4 atoms, 32 k-points): 7 s on 16 vCPUs (Intel Xeon).", "HSE06+SOC single point (4 atoms, 32 k-points): 48 s on 16 vCPUs (Intel Xeon).", "Together these used 24 vCPU-minutes."]}}